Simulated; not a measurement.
{"formula": "InBrCl2", "space_group": "P-1", "property": "refractive index and optical absorption", "method": {"name": "r²SCAN+rVV10 by independent particles, moved to HSE06's gap, without excitons, local fields, phonons or spin–orbit coupling", "program": "dft", "known_error": "In our tests on 54 crystals with direct gaps over 1.2 eV, it missed the refractive index measured below the gap by 3% on average, while Abbe numbers were about a quarter too high, and absorption near the edge was often only half the measured."}, "notes": ["Local fields would lower the index and the absorption most for light polarised perpendicular to its layers. In our tests on four layered semiconductors, that index less the one within the layers was 0.2 to 0.6 too high, so a large birefringence may be half the real one, and a small one many times too small or of the wrong sign.", "The onsets rest on HSE06's gap, which is too narrow in such halides, and leave out excitons, which lower a real edge and so take back part of that error. In our tests on five, that gap lay from 1.5 eV under the measured edge of absorption to 0.3 above it.", "The remaining notes are on the crystal's structure and ground state.", "The gap of a halide in r²SCAN+rVV10 is typically 25 to 35% too narrow, by our tests."], "structure": {"cell": {"a": 6.415, "b": 6.555, "c": 7.126, "alpha": 90.77, "beta": 116.61, "gamma": 119.08}, "sites": [["In", "2i", 0.1678, 0.3346, 0.0005], ["Br", "2i", 0.0088, 0.0841, 0.2545], ["Cl", "2i", 0.3021, 0.7205, 0.2381], ["Cl", "2i", 0.3398, 0.567, 0.7643]], "relaxed_in": "r²SCAN+rVV10", "starting_structure": "a calculated one from the Open Quantum Materials Database"}, "values": {"refractive_index_at_long_wavelengths": 1.89, "electronic_permittivity": 3.57, "refractive_index_at_589_nm": 1.94, "refractive_index_at_589_nm_by_polarisation": {"at 45° from a": 1.9, "at 45° from b": 1.95, "at 49° from c": 1.96}, "birefringence_at_long_wavelengths": 0.054, "birefringence_at_589_nm": 0.062, "abbe_number": 28, "onset_of_direct_absorption_at_1_per_μm_eV": 4.42, "onset_above_band_gap_eV": 0.07, "onset_of_direct_absorption_at_10_per_μm_eV": 4.82, "direct_absorption_at_589_nm_per_μm": 0, "efficiency_of_an_ideal_solar_cell_0.5_μm_thick_by_direct_absorption_percent": 0.0}, "ground_state": {"method": "r²SCAN+rVV10", "program": "dft", "energy_above_hull_meV_per_atom": 2, "magnetic_order": "none"}, "notes_on_the_results": {"notes": ["Every transition is moved up by 0.68 eV, which makes the least direct gap 4.36 eV, as in HSE06. That is also its band gap.", "The transition across r²SCAN+rVV10's least direct gap, at Γ, is allowed: its Kane energy 2|p|²/m is 1.54 eV, as a mean over polarisations.", "Some polarisation reaches 1 per μm at 4.36 eV, and at 4.69 eV all of them do, a spread of 0.32 eV. The first polarisation lies nearly perpendicular to the ab plane and the last at 42° from b, 88° apart.", "Up to 11 eV, the mean ε₂, smoothed by 0.1 eV, has peaks of 2.4 at 5.2 eV, 2.7 at 6.8 eV and 5.9 at 8.1 eV."]}, "run_times": {"this_property": ["HSE06 single point with band energies (8 atoms, 3×3×3 k-mesh, bands at 11 k-points): 12 s on 16 vCPUs (Intel Xeon).", "r²SCAN+rVV10 single point with independent-particle optics (8 atoms, 100 k-points, 75 bands, k·p interpolation between the k-points): 94 s on 4 vCPUs (Intel Xeon).", "r²SCAN+rVV10 single point with independent-particle optics (8 atoms, 100 k-points, 1 k-point for the optics, 20 empty bands): 39 s on 4 vCPUs (Intel Xeon).", "Together these used 12 vCPU-minutes."]}}